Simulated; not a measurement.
{"formula": "Zn2PaI8", "space_group": "C2/m", "property": "Bader charges", "method": {"name": "r²SCAN+rVV10, with Bader's analysis of the density", "program": "our DFT code", "known_error": "In our tests on over 100 crystals, our DFT code's and VASP's mean charges of an element differed by 0.01 e in the median, and by about 0.3 e at most, in perchlorates, where our DFT code's match a calculation with all the electrons."}, "notes": ["Sites are numbered by element in the order of the structure's list, and are given only where an element's atoms differ by 0.05 e or more.", "A Bader charge is not an oxidation state: in a salt it's usually smaller, and in an alloy it also counts how the atoms share the space.", "Our own script averages the atoms' charges, and gives any maximum of the density on a bond between two like atoms of a non-metal or metalloid to those atoms.", "The values leave out spin–orbit coupling.", "The remaining notes are on the crystal's structure and ground state.", "Few compounds of Pa have been made, so a missing competing phase is likelier than usual.", "A partly filled 5f shell has several states in r²SCAN, and a calculation can end in one that is up to 0.1 eV per atom above the lowest, with another gap and another ranking of the magnetic orders.", "r²SCAN puts the filled 5f levels of protactinium too high and the empty ones too low, so the real gap may be much wider than r²SCAN's, as it was by 1.5 to 2 eV in our tests of three dioxides.", "With spin–orbit coupling a gap in r²SCAN+rVV10 is usually too narrow, so it needn't be nearer the real one than the gap without.", "r²SCAN+rVV10 can choose the wrong magnetic order, or give one to a crystal that really has none."], "caution": "The crystal's structure or ground state is in some doubt; see the notes after the results.", "values": {"mean_charges_e": {"Zn": 0.8, "Pa": 2.09, "I": -0.46}, "charges_of_unlike_sites_e": {"I1": -0.4, "I2": -0.53, "I3": -0.46}, "mean_basin_volumes_Å3": {"Zn": 15.1, "Pa": 22.3, "I": 51.9}}, "structure": {"cell": {"a": 9.568, "b": 11.45, "c": 10.565, "beta": 113.45}, "sites": [["Zn", "4i", 0.0272, 0, 0.3558], ["Pa", "2a", 0, 0, 0], ["I", "4i", 0.2302, 0, 0.6101], ["I", "4i", 0.3256, 0, 0.0515], ["I", "8j", 0.0565, 0.1875, 0.2257]], "relaxed_in": "r²SCAN+rVV10", "starting_structure": "a calculated one from the Alexandria database"}, "ground_state": {"method": "r²SCAN+rVV10", "program": "our DFT code", "energy_above_hull_meV_per_atom": 56, "magnetic_order": "antiferromagnetic", "kind_of_order_is_decided_in_this_method": false}, "notes_on_the_results": {"notes": ["The basins leave out 12% of the cell, where the density is under 0.001 electrons per bohr³.", "The remaining notes are on the crystal's structure and ground state.", "The ground state's moments on protactinium are the spins alone, without the orbital moments that spin–orbit coupling brings. The real moments on protactinium, and their order, may be quite different, or they may vanish.", "The magnetic order is undecided, since the lowest states are too close to rank with confidence. The spins lie 7.5 Å or more apart and hardly couple, so they would be paramagnetic at all but the lowest temperatures.", "The ground state's band edges weren't searched for again with spin–orbit coupling, so its gap with that may be too wide."]}, "run_times": {"this_property": ["Our DFT code, r²SCAN+rVV10 single point with Bader charges (22 atoms, 48 k-points, spin-polarised): 3.6 min on 16 vCPUs (AMD EPYC)."]}}